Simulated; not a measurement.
{"formula": "Bi2Te3", "space_group": "Pnma", "property": "band gap under pressure", "method": {"name": "r²SCAN+rVV10, from cells of slightly less and more volume with the shape and atoms relaxed, at 0 K", "program": "dft", "known_error": "In our tests of r²SCAN on nine mostly stiff crystals without moments, the gap's dE/d ln V was on average 1.0 eV from the measured one and its dE/dP 7 meV per GPa, though a soft crystal's error per GPa can be many times that."}, "notes": ["Its molecules, chains or layers are only weakly bound to one another, so the modulus, and any slope per GPa, is rough.", "The remaining notes are on the crystal's structure and ground state.", "The ground state's band edges weren't searched for again with spin–orbit coupling, so its gap with that may be too wide. The ground state's two gaps alone don't show whether spin–orbit coupling has inverted the bands.", "Without spin–orbit coupling, the gap in r²SCAN+rVV10 of a compound of Pb, Bi or Po can be far wider than the real one, as it is in PbTe and Bi₂Te₃.", "With spin–orbit coupling a gap in r²SCAN+rVV10 is usually too narrow, unless the bands are inverted, so it needn't be nearer the real one than the gap without."], "caution": "Some of these results are doubtful; see the notes after them.", "values": {"gap_slope_with_pressure_meV_per_GPa": null, "gap_slope_with_log_volume_eV": null, "least_direct_gap_slope_with_log_volume_eV": 2.54, "hydrostatic_bulk_modulus_GPa": 21.4}, "measured": ["Measured on Bi2Te3 (R-3m): bulk modulus 37.4 GPa (at room temperature).", "Measured on Bi2Te3 (alpha, rhombohedral tetradymite, R-3m): bulk modulus 32.5 GPa."], "structure": {"cell": {"a": 13.095, "b": 4.35, "c": 12.324}, "sites": [["Bi", "4c", 0.0192, 0.25, 0.1681], ["Bi", "4c", 0.3538, 0.25, 0.9572], ["Te", "4c", 0.0574, 0.25, 0.6391], ["Te", "4c", 0.2156, 0.25, 0.3006], ["Te", "4c", 0.3706, 0.25, 0.5469]], "relaxed_in": "r²SCAN+rVV10", "starting_structure": "a guess, made by putting other elements into another crystal's structure, and relaxing or resizing it with learned potentials"}, "ground_state": {"method": "r²SCAN+rVV10", "program": "dft", "energy_above_hull_meV_per_atom": 48, "band_gap_eV": 0.71, "band_gap_with_spin_orbit_eV": 0.25, "magnetic_order": "none"}, "notes_on_the_results": {"notes": ["With 2% less and more volume (steps of 0.02 in ln V), and the shape and atoms relaxed, the pressure changes by +0.47 and −0.39 GPa, which is a bulk modulus of 21.4 GPa. Each 1% of volume changes a by 0.78%, b by 0.14% and c by 0.08%.", "The r²SCAN+rVV10 gap changes by −44 meV when squeezed and by +56 meV when stretched. Those make no single slope. The squeezed side alone gives a dE/d ln V of 2.22 eV and the stretched side 2.78, and neither counts as a result.", "The least direct gap changes by −49 meV when squeezed and by +53 meV when stretched, so its dE/d ln V is 2.54 eV and its dE/dP is −118.9 meV per GPa.", "In this method a strain lowers the structure's energy, so it is mechanically unstable, and these results are for it with its symmetry kept.", "Spin–orbit coupling more than halves the gap in r²SCAN+rVV10, so these values, which leave it out, may be far off.", "The remaining notes are on the crystal's structure and ground state.", "The crystal lies 48 meV per atom above another structure of this formula, a measured one (COD 9012064) in space group R-3m."]}, "run_times": {"this_property": ["r²SCAN+rVV10 relaxation in a fixed cell, 6 runs (20 atoms, 81 k-points): from 30 s (3 steps) to 84 s (5 steps) on 16 vCPUs (Intel Xeon), summing to 6.2 min.", "r²SCAN+rVV10 single point with band energies, 3 runs (20 atoms, 32 k-points, bands at 19 k-points): 14 to 18 s each on 16 vCPUs (Intel Xeon), summing to 50 s.", "Together these used 1.9 vCPU-hours."]}}